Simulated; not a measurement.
{"formula": "CdInPuCl6", "space_group": "P-31c", "property": "band gap", "method": {"name": "HSE06, without phonons or spin–orbit coupling", "program": "dft", "known_error": "We have no test on such magnets, and in our tests on four magnetic dioxides of actinides HSE06 missed the measured gap by 0.3 eV on average."}, "notes": ["The least direct gap is taken within one spin.", "Spin–orbit coupling, which is left out, splits a partly filled f shell, and may change this gap markedly.", "The remaining notes are on the crystal's structure and ground state.", "A partly filled 5f shell has several states in r²SCAN, and a calculation can end in one that is up to 0.1 eV per atom above the lowest, with another gap and another ranking of the magnetic orders.", "r²SCAN puts the filled 5f levels of plutonium too high and the empty ones too low, so the real gap may be much wider than r²SCAN's, as it was by 1.5 to 2 eV in our tests of three dioxides.", "r²SCAN+rVV10 can choose the wrong magnetic order, or give one to a crystal that really has none."], "caution": "The crystal's structure or ground state is in some doubt; see the notes after the results.", "structure": {"cell": {"a": 6.992, "c": 13.058}, "sites": [["Cd", "2c", "1/3", "2/3", 0.25], ["In", "2b", 0, 0, 0], ["Pu", "2d", "2/3", "1/3", 0.25], ["Cl", "12i", 0.0104, 0.3756, 0.1338]], "relaxed_in": "r²SCAN+rVV10", "starting_structure": "a calculated one from the Alexandria database"}, "values": {"band_gap_eV": 3.08, "gap_type": "indirect, but nearly direct", "valence_top_at": "H", "conduction_bottom_at": "M", "least_direct_gap_eV": 3.1, "least_direct_gap_at": "H", "band_gap_with_spin_orbit_eV": null}, "ground_state": {"method": "r²SCAN+rVV10", "program": "dft", "energy_above_hull_meV_per_atom": 67, "band_gap_eV": 1.1, "band_gap_with_spin_orbit_eV": 0.95, "magnetic_order": "ferromagnetic", "kind_of_order_is_decided_in_this_method": false}, "notes_on_the_results": {"notes": ["Both edges belong to the majority spin.", "HSE06 with spin–orbit coupling isn't set up here for magnets. The change that the coupling makes in r²SCAN+rVV10 would leave a gap of 2.92 eV, but what it does to this partly filled shell there needn't hold in HSE06.", "The remaining notes are on the crystal's structure and ground state.", "The ground state's moments on plutonium are the spins alone, without the orbital moments that spin–orbit coupling brings. The real moments on plutonium, and their order, may be quite different, or they may vanish.", "The magnetic order is undecided, since the lowest states are too close to rank with confidence.", "A distortion to a lower symmetry strains the crystal by up to 0.4% and shifts atoms by up to 0.03 Å, which is averaged out in the structure that is given."]}, "run_times": {"this_property": ["HSE06 single point with band energies (18 atoms, 18 k-points, bands at 6 k-points, spin-polarised): 12 min on 16 vCPUs (Intel Xeon).", "HSE06 single point with band energies (18 atoms, 18 k-points, bands at 6 k-points, spin-polarised): 36 min on 32 vCPUs (Intel Xeon).", "PBEsol+U single point, 2 runs (18 atoms, 9 k-points, spin-polarised): 51 to 52 s each on 4 vCPUs (Intel Xeon).", "PBEsol+U search for the lowest filling of the orbitals (18 atoms, 9 k-points, spin-polarised, light settings): 3.8 min on 4 vCPUs (Intel Xeon).", "Together these used 23 vCPU-hours."]}}